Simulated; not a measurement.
{"formula": "Na3Nd2ErTe6", "space_group": "C2/m", "property": "Bader charges", "method": {"name": "r²SCAN+rVV10, with Bader's analysis of the density", "program": "our DFT code", "known_error": "In our tests on ten compounds of lanthanides with 4f in the core, our DFT code's charge on the lanthanide was 0.03 to 0.08 e higher than VASP's, and no other element's differed by more."}, "notes": ["A Bader charge is not an oxidation state: in a salt it's usually smaller, and in an alloy it also counts how the atoms share the space.", "Our own script averages the atoms' charges, and gives any maximum of the density on a bond between two like atoms of a non-metal or metalloid to those atoms.", "The values leave out spin–orbit coupling.", "The remaining notes are on the crystal's structure and ground state.", "Nd and Er are calculated as trivalent, with their 4f electrons held in the core, so those moments and levels are left out. Their PAW files are pslibrary's, regenerated with an added f projector that was set by agreement with VASP.", "The gap in r²SCAN+rVV10 is typically 20 to 30% too narrow, by our tests.", "With spin–orbit coupling a gap in r²SCAN+rVV10 is usually too narrow, so it needn't be nearer the real one than the gap without.", "The ground state's values with spin–orbit coupling are our DFT code's without it, plus the changes that VASP finds in r²SCAN, since our DFT code can't add it with our PAW files that hold 4f electrons in the core."], "caution": "The crystal's structure or ground state is in some doubt; see the notes after the results.", "structure": {"cell": {"a": 7.731, "b": 13.392, "c": 7.867, "beta": 109.14}, "sites": [["Na", "2a", 0, 0, 0], ["Na", "4g", 0, 0.3304, 0], ["Nd", "4h", 0, 0.1662, 0.5], ["Er", "2d", 0, 0.5, 0.5], ["Te", "4i", 0.2566, 0, 0.7398], ["Te", "8j", 0.2417, 0.338, 0.7396]], "relaxed_in": "r²SCAN+rVV10", "starting_structure": "a calculated one from the Alexandria database"}, "values": {"mean_charges_e": {"Na": 0.86, "Nd": 1.77, "Er": 1.81, "Te": -1.32}, "mean_basin_volumes_Å3": {"Na": 10.1, "Nd": 21.2, "Er": 17.1, "Te": 49.1}}, "ground_state": {"method": "r²SCAN+rVV10", "program": "our DFT code", "energy_above_hull_meV_per_atom": 3, "magnetic_order_without_4f_moments": "none"}, "notes_on_the_results": {"notes": ["The remaining notes are on the crystal's structure and ground state.", "The ground state's band edges weren't searched for again with spin–orbit coupling, so its gap with that may be too wide."]}, "run_times": {"this_property": ["Our DFT code, r²SCAN+rVV10 single point with Bader charges (12 atoms, 108 k-points): 22 s on 16 vCPUs (Intel Xeon)."]}}